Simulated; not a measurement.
{"formula": "La3Y2NbN6", "space_group": "C2/m", "property": "optical response and colour of a metal", "method": {"name": "r²SCAN", "program": "dft", "known_error": "In our tests on 21 metals, its reflectance near 633 nm missed the measured one by 4 percentage points in the median, but by 19 to 28 in copper, TiN and AuAl₂, and in an earlier test by 38 in VN."}, "notes": ["The spectrum is that of independent particles, without local fields or spin–orbit coupling. The free electrons' damping isn't calculated, but taken as 0.1 eV. The transitions between bands are smeared by 0.1 eV, and their lifetimes, which would smooth peaks and dips, are left out.", "A reflectance is a flat surface's at normal incidence, and the colour is that of its mirror reflection in daylight. They and ε are means over polarisations. The film is free-standing and has that mean ε, and the sunlight is AM1.5G. The sphere is far smaller than the wavelength, and a value for a range is a mean over photon energy. The dip is the lowest clear local minimum from 390 to 750 nm, and its place is only rough.", "r²SCAN misplaces the f levels of La, so the transitions from or to them are unreliable.", "The lowest plasmon is taken as the first energy at which ε₁ rises through zero with an ε₂ under 2, or under 5 if that zero is sharp. The strongest peak of energy loss can lie far higher."], "values": {"unscreened_plasma_energy_of_free_electrons_eV": 4.06, "least_unscreened_plasma_energy_over_polarisations_eV": 3.96, "polarisation_of_plasmon_and_onset": "none, as they are those of the mean ε", "lowest_plasmon_eV": 1.59, "interband_onset_eV": null, "width_of_clear_window_above_plasmon_eV": 0.0, "reflectance_percent": {"450 nm": 25, "550 nm": 24, "633 nm": 15, "650 nm": 13}, "permittivity_at_633_nm": {"ε1": 4.7, "ε2": 1.6}, "dip_in_reflectance": {"wavelength_nm": 710, "reflectance_percent": 8}, "interband_ε2": {"0.5 eV": 24, "0.75 eV": 8.4, "1 eV": 4.1, "1.25 eV": 2.6, "1.5 eV": 1.7, "2 eV": 1.6, "3 eV": 5.1, "5 eV": 5.9}, "colour_CIELAB": {"L*": 54, "a*": -9, "b*": -5, "C*": 10}, "sunlight_absorbed_by_an_opaque_piece_percent": 59, "daylight_through_a_10_nm_film_percent": 66, "width_of_hyperbolic_range_eV": 0.0, "absorption_of_a_small_sphere_in_water_um2_per_um3": {"400 to 700 nm": 9.9, "700 to 1350 nm": 23}, "mean_interband_ε2_from_800_to_2500_nm": 6.3}, "structure": {"cell": {"a": 6.019, "b": 10.417, "c": 6.182, "beta": 108.83}, "sites": [["La", "2a", 0, 0, 0], ["La", "4g", 0, 0.3333, 0], ["Y", "4h", 0, 0.1668, 0.5], ["Nb", "2d", 0, 0.5, 0.5], ["N", "4i", 0.2661, 0, 0.7193], ["N", "8j", 0.2236, 0.3475, 0.7126]], "relaxed_in": "r²SCAN", "starting_structure": "a calculated one from the Alexandria database"}, "ground_state": {"method": "r²SCAN", "program": "dft", "energy_above_hull_meV_per_atom": 62, "magnetic_order": "none"}, "notes_on_the_results": {"notes": ["The free electrons' plasma energy is 4.06 eV (4.2 at 49° from a, 4.0 at 30° from c and 4.0 along b). With the transitions between bands, the lowest plasmon lies at 1.59 eV, where the mean ε₁ rises through zero and ε₂, with the free electrons' part, is 1.9.", "Up to 8 eV, the mean ε₂ of the transitions between bands has local peaks of 5.8 at 3.6 eV and 7.8 at 5.6 eV. It is already over 1 at 0.3 eV, the lowest energy that is looked at, so no onset is given. It is over 1 at the plasmon, so no clear window, in which it would stay under 1, opens there.", "At 633 nm, depending on the polarisation, the reflectance runs from 13 to 17%, a contrast of 4 points.", "Between 0.5 and 5 eV, a small sphere of it in water absorbs with its most prominent peak at 1.37 eV, where its cross-section for each volume is 62 μm² per μm³ and ε is −3.3 + 1.4i for the polarisation that absorbs most. The sphere's plasmon needs ε₁ near −3.5 and a small ε₂.", "From 1.56 eV to 1.61 eV, ε₁ is negative for one polarisation and positive for another. But to count as hyperbolic it has to be larger in size than ε₂ in both, and no such range is 0.05 eV wide. Within that stretch it comes nearest at 1.58 eV, where ε is −0.49 + 1.9i perpendicular to the bc plane and 0.32 + 1.1i along c."]}, "run_times": {"this_property": ["r²SCAN single point with independent-particle optics (12 atoms, 7×7×7 k-mesh, 158 bands, k·p interpolation between the k-points): 40 s on 16 vCPUs (AMD EPYC)."]}}